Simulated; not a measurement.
{"formula": "Y2Cu4AlGe3", "space_group": "P-4m2", "property": "plasma frequency and Fermi velocity", "method": {"name": "r²SCAN", "program": "The DFT code and BoltzTraP2 26.3.1", "known_error": "In our tests on 28 metals, its plasma frequencies missed the measured ones by 13% in the median and were mostly too high, most of all in the magnets Fe and FeSn, at 1.7 and 2.6 times the measured."}, "notes": ["BoltzTraP2 interpolated the bands from 315 irreducible k-points. The sums over the Fermi surface are at 300 K, without spin–orbit coupling. The plasma frequency is Drude's, unscreened. All electrons are taken to have one mean free path λ, which isn't calculated. Correlations that make electrons heavier are left out."], "structure": {"cell": {"a": 4, "c": 10.376}, "sites": [["Y", "2g", 0, 0.5, 0.2412], ["Cu", "1a", 0, 0, 0], ["Cu", "1b", 0.5, 0.5, 0], ["Cu", "2g", 0, 0.5, 0.6384], ["Al", "1c", 0.5, 0.5, 0.5], ["Ge", "1d", 0, 0, 0.5], ["Ge", "2g", 0, 0.5, 0.8661]], "relaxed_in": "r²SCAN", "starting_structure": "a calculated one from the Alexandria database"}, "values": {"plasma_frequency_eV": 4.46, "rms_fermi_velocity_1e5_m_per_s": 6.45, "resistivity_times_mean_free_path_1e-16_ohm_m2": 16.8, "lowest_plasma_frequency_eV": 3.87, "highest_plasma_frequency_eV": 4.73, "resistivity_times_mean_free_path_along_best_axis_1e-16_ohm_m2": 15.1, "resistivity_times_mean_free_path_along_worst_axis_1e-16_ohm_m2": 21.9}, "ground_state": {"method": "r²SCAN", "program": "dft", "energy_above_hull_meV_per_atom": 16, "magnetic_order": "none"}, "notes_on_the_results": {"notes": ["The plasma frequency is 4.73 eV in the ab plane and 3.87 along c, with a root mean square of 4.46. On their own k-mesh, these sums have 0.30 states per eV and atom at the Fermi level.", "The resistivity times λ is 15.1 × 10⁻¹⁶ Ω m² in the ab plane and 21.9 along c, with a harmonic mean of 16.8."]}, "run_times": {"this_property": ["r²SCAN single point with band energies (10 atoms, 256 k-points, bands at 56 k-points): 19 s on 4 vCPUs (AMD EPYC).", "r²SCAN single point with band energies, 4 runs (10 atoms, 256 k-points): from 11 s (bands at 135 k-points) to 22 s (bands at 320 k-points) on 16 vCPUs (AMD EPYC), summing to 72 s.", "BoltzTraP2, band interpolation and Boltzmann transport, 3 runs (10 atoms, 5 bands): from 5 s (56 irreducible k-points) to 8 s (315 irreducible k-points) on 4 vCPUs (AMD EPYC), summing to 20 s.", "Together these used 22 vCPU-minutes."]}}